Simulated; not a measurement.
{"formula": "SrMgZnF6", "space_group": "P-31c", "property": "point defect", "of": {"defect": "F vacancy"}, "method": {"name": "DD-RSH-CAM supercell at one k-point, with the atoms held where r²SCAN left them after a search in PBEsol, and corrected for its size", "program": "VASP 6.6.1, with our DFT code for the band gap and the permittivities, and pydefect 0.10.1 for the correction", "known_error": "Seven anion vacancies' levels were 0.2 eV from measured ones on average."}, "notes": ["Charges from +1 to −1 were calculated, in a supercell of 72 atoms whose images lie 10.4 Å apart. There, at one mean-value k-point, away from Γ, VASP relaxed seven defect structures with PBEsol, and then, with r²SCAN, the best at each charge that the defect held. A relaxation stops, often at its first step in the second functional, once it is predicted to gain under 4 meV more in the first or 8 meV in the second, and that gain is counted. One that runs out of steps may have up to 50 meV left. The size correction (after Kumagai and Oba) uses a static permittivity of 6.3 to 7.4 by axis.", "Only the nearest neighbours are listed, so longer bonds may be left out.", "In our tests on seven alkali halides, DD-RSH-CAM's gap was within 0.45 eV of the measured one in five, and 0.8 and 1.3 eV too wide in the two fluorides. So this gap may be too wide, and levels may lie nearer one edge or both than is given.", "The remaining notes are on the crystal's structure and ground state.", "The gap of a halide in r²SCAN is typically 25 to 35% too narrow, by our tests."], "values": {"host_band_gap_eV": 12.59, "stable_charges": [1, 0, -1], "transition_levels": [{"charges": "+1/0", "above_valence_band_eV": 9.51, "below_conduction_band_eV": 3.08}, {"charges": "0/-1", "above_valence_band_eV": 9.8, "below_conduction_band_eV": 2.79}]}, "structure": {"cell": {"a": 5.268, "c": 10.397}, "sites": [["Sr", "2b", 0, 0, 0], ["Mg", "2c", "1/3", "2/3", 0.25], ["Zn", "2d", "2/3", "1/3", 0.25], ["F", "12i", 0.0065, 0.3696, 0.1439]], "relaxed_in": "r²SCAN", "starting_structure": "a calculated one from the Alexandria database"}, "ground_state": {"method": "r²SCAN", "program": "our DFT code", "energy_above_hull_meV_per_atom": 17, "magnetic_order": "none"}, "notes_on_the_results": {"notes": ["VASP then ran DD-RSH-CAM on three of the defect's structures and on the perfect cell, with the atoms held. Those are the states that were stable in r²SCAN or might become so, and the hybrid hasn't tested any other charge. The valence-band top is the perfect cell's highest level, moved by r²SCAN's step from its k-point to the true top, and the gap of 12.6 eV is DD-RSH-CAM's by our DFT code. DD-RSH-CAM's share of exact exchange falls from 100% at short range to 48% at long range, which is the inverse of the crystal's electronic permittivity, and is half way between at 0.3 Å.", "As the Fermi level rises through the gap, the defect's charge goes from +1 to 0, then −1. (+1/0) lies 9.51 eV above the valence-band top and 3.08 eV below the conduction-band bottom. (0/−1) lies 9.80 eV above the valence-band top and 2.79 eV below the conduction-band bottom.", "Counting from the valence-band top, the study from r²SCAN's energies, in HSE06's gap of 7.9 eV, has (+1/−1) at 5.83 eV. That puts (+1/−1) 2.03 eV below HSE06's conduction-band bottom.", "At a charge of +1, its nearest Mg (at first 1.98 Å away) moves about 0.25 Å outwards, and its nearest Zn (at first 2.03 Å away) moves about 0.25 Å outwards. At a charge of 0, with one unpaired electron and 56% of the atoms' spin on one Zn, its nearest Mg (at first 1.98 Å away) moves about 0.1 Å outwards, and its nearest Zn (at first 2.03 Å away) moves about 0.2 Å inwards. At a charge of −1, one Zn atom nearby moves 1.1 Å towards the site, and then has 2 F at 2.16 to 2.22 Å."]}, "run_times": {"this_property": ["Our DFT code, r²SCAN DFPT permittivity and Born charges with their ground state (18 atoms, 48 k-points, further k-points of its own for the field's response): 14 s on 16 vCPUs (AMD EPYC).", "Our DFT code, RPA@r²SCAN dielectric matrix at one q-point with its ground state (18 atoms, 4 k-points, 1,043 empty bands, 150 eV screening cutoff): 23 s on 16 vCPUs (Intel Xeon).", "Our DFT code, DD-RSH-CAM single point (18 atoms, 32 k-points): 28 s on 16 vCPUs (Intel Xeon).", "Our DFT code, DD-RSH-CAM's screened stand-in single point with band energies (18 atoms, 32 k-points, bands at 1 k-point): 32 s on 16 vCPUs (Intel Xeon).", "Our DFT code, r²SCAN single point (18 atoms, 48 k-points): 7 s on 4 vCPUs (Intel Xeon).", "Our DFT code, HSE06 single point with band energies (18 atoms, 32 k-points, bands at 1 k-point): 26 s on 16 vCPUs (AMD EPYC).", "Our DFT code, r²SCAN single point with band energies (18 atoms, 75 k-points, bands at 4 k-points): 9 s on 4 vCPUs (Intel Xeon).", "Our DFT code, r²SCAN DFPT Γ-point phonons, permittivity and Born charges with their ground state (18 atoms, 48 k-points, further k-points of its own for the field's response): 34 s on 16 vCPUs (AMD EPYC).", "pydefect, finite-size charge corrections, 8 runs: 2 to 3 s each on 4 vCPUs, summing to 17 s.", "Its runs, timed or not, include those on the perfect crystal, and the semilocal search for the defect's structures."]}}